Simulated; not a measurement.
{"formula": "Rb2ThF6", "space_group": "P-62m", "property": "dielectric response", "method": {"name": "r²SCAN perturbation theory, at 0 K", "program": "dft", "known_error": "In our tests against measurements, in r²SCAN, electronic permittivities of main-group and closed-shell compounds were typically 4% too high (65 crystals), and static ones under 20 were 4% off (85, mostly measured at room temperature)."}, "notes": ["The indices and the reflectance, at normal incidence, hold well below the gap and above the vibrations, and the polarisability is by Clausius and Mossotti's relation. A single permittivity is a mean over directions, and the single index and the reflectance follow from the mean electronic permittivity. The principal indices are listed lowest first, and the birefringence is their spread.", "Tensors have x along a and y in the plane of a and b, and a Born tensor is that of the atom at its site's listed position, with a row for each direction of the field. An element's sites are numbered in the structure's order.", "The listed frequencies are harmonic, at Γ and transverse, with each degenerate set given once. Stability away from Γ wasn't calculated.", "The static permittivity is for a cell that keeps its shape, so it leaves out any part from a piezoelectric strain.", "The values leave out spin–orbit coupling.", "The remaining notes are on the crystal's structure and ground state.", "The gap of a halide in r²SCAN is typically 25 to 35% too narrow, by our tests."], "structure": {"cell": {"a": 6.854, "c": 3.837}, "sites": [["Rb", "2c", "1/3", "2/3", 0], ["Th", "1b", 0, 0, 0.5], ["F", "3f", 0.2201, 0, 0], ["F", "3g", 0.6657, 0, 0.5]], "relaxed_in": "r²SCAN", "starting_structure": "a measured one from the Crystallography Open Database"}, "values": {"static_permittivity": 7.77, "electronic_permittivity": 2.29, "ionic_permittivity": 5.48, "refractive_index": 1.51, "principal_refractive_indices": [1.503, 1.503, 1.533], "birefringence": 0.03, "reflectance_below_the_gap": 0.042, "electronic_polarisability_Å3_per_formula_unit": 11.2, "static_permittivity_tensor": [[5.88, 0, 0], [0, 5.88, 0], [0, 0, 11.5]], "electronic_permittivity_tensor": [[2.26, 0, 0], [0, 2.26, 0], [0, 0, 2.35]], "born_charges_e": [{"site": "Rb", "mean": 1.27, "tensor": [[1.36, 0.03, 0], [-0.03, 1.36, 0], [0, 0, 1.09]]}, {"site": "Th", "mean": 4.95, "tensor": [[4.48, 0, 0], [0, 4.48, 0], [0, 0, 5.89]]}, {"site": "F1", "mean": -1.28, "tensor": [[-1.31, 0, 0], [0, -0.77, 0], [0, 0, -1.78]]}, {"site": "F2", "mean": -1.21, "tensor": [[-1.89, 0, 0], [0, -0.84, 0], [0, 0, -0.91]]}], "infrared_active_frequencies_cm-1": [64, 108, 117, 160, 167, 268, 272, 306, 332], "permittivity_that_each_adds": [0.21, 0.0, 0.97, 2.64, 0.12, 0.68, 0.22, 0.01, 0.64], "other_optical_frequencies_cm-1": [51, 125, 182, 257, 267, 341, 442], "highest_polar_longitudinal_frequency_cm-1": 428}, "ground_state": {"method": "r²SCAN", "program": "dft", "energy_above_hull_meV_per_atom": 0, "magnetic_order": "none"}, "notes_on_the_results": {"notes": ["Of the 5.48 that the ions add to the mean permittivity, 2.64 comes from the vibration at 160 cm⁻¹ (kinetic energy 75% F and 23% Th), 0.97 from that at 117 cm⁻¹ (66% Rb, 22% Th and 11% F) and 0.68 from that at 268 cm⁻¹ (83% F and 17% Th). The lowest vibration that adds 0.1 or more is at 64 cm⁻¹ (65% Rb and 30% Th), and adds 0.21. The polar vibrations' mean frequency, weighted by what each adds and taken over inverse squares, is 149 cm⁻¹.", "The lowest optical vibration's kinetic energy is 100% Rb, and the highest one's 100% F."]}, "run_times": {"this_property": ["r²SCAN DFPT Γ-point phonons, permittivity and Born charges with their ground state (9 atoms, 96 k-points, further k-points of its own for the field's response): 19 s on 16 vCPUs (AMD EPYC)."]}}